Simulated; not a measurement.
{"formula": "ZnAlPSe", "space_group": "R3m", "property": "point defect", "of": {"defect": "Li on Zn's site"}, "method": {"name": "HSE06 supercell at one k-point, with the atoms held where r²SCAN left them after a search in PBEsol, and corrected for its size", "program": "VASP 6.6.1, with our DFT code for the band gap and the permittivities, and pydefect 0.10.1 for the correction", "known_error": "Only two deep acceptors' levels were checked, which were 0.06 and 0.13 eV deeper than measured; it binds localised holes less deeply than our study in r²SCAN, by up to 2 eV in the widest gaps."}, "notes": ["Charges from +1 to −1 were calculated, in a supercell of 48 atoms whose images lie 10.4 Å apart. There, at one mean-value k-point, away from Γ, VASP relaxed eight defect structures with PBEsol, and then, with r²SCAN, the best at each charge that the defect held. A relaxation stops, often at its first step in the second functional, once it is predicted to gain under 4 meV more in the first or 8 meV in the second, and that gain is counted. One that runs out of steps may have up to 50 meV left. The size correction (after Kumagai and Oba) uses a static permittivity of 9.4 to 9.6 by axis.", "Only the nearest neighbours are listed, so longer bonds may be left out.", "The remaining notes are on the crystal's structure and ground state.", "The gap in r²SCAN is typically 20 to 30% too narrow, by our tests."], "caution": "Some of these results are doubtful; see the notes after them.", "values": {"host_band_gap_eV": 2.91, "stable_charges": [0, -1], "further_charges_may_be_stable": true, "transition_levels": [{"charges": "0/-1", "above_valence_band_eV": null, "below_conduction_band_eV": null}]}, "structure": {"cell": {"a": 3.924, "c": 19.337}, "sites": [["Zn", "3a", 0, 0, 0], ["Al", "3a", 0, 0, 0.4908], ["P", "3a", 0, 0, 0.1207], ["Se", "3a", 0, 0, 0.617]], "relaxed_in": "r²SCAN", "starting_structure": "a calculated one, made by putting other elements into a structure from the Materials Project or the Crystallography Open Database and relaxing it with the learned potential PET-OMat"}, "ground_state": {"method": "r²SCAN", "program": "our DFT code", "energy_above_hull_meV_per_atom": 9, "magnetic_order": "none"}, "notes_on_the_results": {"notes": ["VASP then ran HSE06 on two of the defect's structures and on the perfect cell, with the atoms held. Those are the states that were stable in r²SCAN or might become so, and the hybrid hasn't tested any other charge. The valence-band top is the perfect cell's highest level, moved by r²SCAN's step from its k-point to the true top, and the gap of 2.9 eV is HSE06's by our DFT code.", "A carrier is widely spread in the hybrid. In so small a cell its exchange with itself and the size correction then make its level too deep, so that isn't settled. In our tests such acceptors came out 0.15 to 0.35 eV deeper than measured.", "As the Fermi level rises through the gap, the defect's charge goes from 0 to −1. (0/−1) isn't settled, and came out 0.40 eV above the valence-band top and 2.52 eV below the conduction-band bottom. No positive state was found to be stable in the gap (but no starting structure put a second hole into the first one's distortion).", "Counting from the valence-band top, the study from r²SCAN's energies, in the same gap, has (0/−1) at 0.62 eV. That study's energy at a charge of 0 isn't plain r²SCAN's, whose self-interaction tends to spread a carrier. The trapped hole's energy is taken from its orbital, as calculated in the same structure without that carrier.", "At a charge of −1, it has 1 P at 2.40 Å and 3 Se at 2.45 Å, where Zn had 1 P at 2.33 Å and 3 Se at 2.46 Å. At a charge of 0, with one unpaired electron and 53% of the atoms' spin on one P, it has 3 Se at 2.42 Å and 1 P at 2.71 Å, where Zn had 1 P at 2.33 Å and 3 Se at 2.46 Å.", "At a charge of 0 a carrier has a wide orbital, which in so small a cell gains up to 0.13 eV too much by exchange with itself, so it may be bound that much less. With self-interaction taken out, the study in r²SCAN traps a hole 0.62 eV from the valence-band top, at a charge of 0. Methods can differ by half an eV or more on such a carrier, even on one structure.", "HSE06 often makes so wide a gap too narrow, by a few tenths of an eV or, in the widest, by over 2 eV, so levels may lie further from one edge or both than is given, and one just inside the true gap may be missed."]}, "run_times": {"this_property": ["Our DFT code, r²SCAN single point (4 atoms, 108 k-points): 4 s on 4 vCPUs (Intel Xeon 6975P-C).", "Our DFT code, HSE06 single point (4 atoms, 108 k-points): 13 s on 16 vCPUs (AMD EPYC).", "Our DFT code, r²SCAN single point with band energies (4 atoms, 256 k-points, bands at 4 k-points): 7 s on 4 vCPUs (AMD EPYC).", "Our DFT code, r²SCAN DFPT Γ-point phonons, permittivity and Born charges with their ground state (4 atoms, 196 k-points, further k-points of its own for the field's response): 34 s on 4 vCPUs (AMD EPYC).", "pydefect, finite-size charge corrections, 11 runs: 2 to 3 s each on 4 vCPUs (AMD EPYC), summing to 26 s.", "Its runs, timed or not, include those on the perfect crystal, and the semilocal search for the defect's structures."]}}